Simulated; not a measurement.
{"material": "Sr(111) on B-ended TiB₂(0001) (aluminium diboride structure)", "family": "metal films on borides", "design": {"metal": "Sr(111)", "substrate": "TiB2(0001):B"}, "interface": "Sr(111) on B-ended TiB₂(0001) (aluminium diboride structure)", "metal_structure": "fcc", "model": "A clean film on a clean face, at 0 K. It is strained to a common cell with at least six of its atoms to a layer, and never to a smaller one or a multiple of that, even where the two lattices match, so it usually meets the face at many different sites. The work of adhesion is the work to part them, or twice the metal's surface energy if that is less. The contact angle follows from it by the Young–Dupré equation.", "method": "r²SCAN+rVV10 with PAW at 450 eV, in the DFT code. The learned potential PET-MAD searched for the face's reconstruction and the film's placing, and DFT relaxed the lowest that it found, with the ceramic's lower half held and the film's outer layers rigid. There is no dipole correction. Each material's crystal and surface energy, and an insulator's band edges, were calculated once beforehand, and aren't among this design's timed runs.", "check_against_measurements": {"summary": "The work of adhesion was compared with published wetting, mostly read at second hand (Samsonov 1973, Passerone 2006 and 2007, and others). Nearly all is of liquid drops, whose works were divided by 0.78, the median ratio of the liquids' measured tensions to the calculated surface energies. On 18 pairs, changes were 1.21 J/m² off, against 1.36 for predicting none. All 18 were calculated to wet fully, though 13 were measured at over 90°, perhaps on oxidised faces. Each value is then twice the metal's surface energy, whatever the substrate. With one disputed pair, Cu on TiB₂, the method is no better than predicting no change. The height is unchecked. Those pairs are all on TiB₂, ZrB₂ and HfB₂, so the other borides are unchecked, as are films of Sb, Bi and compounds.", "properties": {"work of adhesion": {"bar": "missed, with an error in a change of 1.21 J/m² where at most 0.45 was allowed, and 55% of signs right where 80% were needed", "least_change_taken_as_resolved": "1.3 J/m²"}}}, "caution": "Some of these results are doubtful; see the notes after them.", "work_of_adhesion_J_per_m2": 0.86, "work_to_part_J_per_m2": 3.33, "work_to_part_before_sides_relax_J_per_m2": 3.56, "work_to_part_by_PET_MAD_J_per_m2": 2.52, "given_back_as_sides_relax_J_per_m2": {"film": 0.14, "ceramic": 0.1}, "contact_angle_degrees": 0, "metal_surface_energy_J_per_m2": 0.43, "ceramic_surface_energy_mean_of_both_faces_J_per_m2": 4.68, "first_layer_above_highest_ceramic_atom_angstrom": 2.22, "first_layer_to_nearest_ceramic_atom": {"Sr–Ti": {"least_angstrom": 3.85, "mean_angstrom": 3.96, "film_atoms": 6, "film_atoms_near_the_least": 6, "near_means_within_angstrom": 0.35}, "Sr–B": {"least_angstrom": 2.61, "mean_angstrom": 2.68, "film_atoms": 6, "film_atoms_near_the_least": 6, "near_means_within_angstrom": 0.35}}, "in_the_top_angstrom_of_a_cell_of_the_bare_face": "2 B", "area_angstrom2": 94.9, "film_principal_strains": [0.0667, -0.0689], "angle_as_laid_between_film_shortest_in_plane_bond_and_face_shortest_repeat_degrees": 17.0, "k_mesh": [3, 2, 1], "structure_relaxed_by_PET_MAD": {"cell_angstrom": [[-1.511, 7.853, 0.0], [-12.09, 0.0, 0.0], [0.0, 0.0, 31.961]], "elements": ["Ti", "Ti", "Ti", "Ti", "Ti", "Ti", "Ti", "Ti", "Ti", "Ti", "Ti", "Ti", "B", "B", "B", "B", "B", "B", "B", "B", "B", "B", "B", "B", "B", "B", "B", "B", "B", "B", "B", "B", "B", "B", "B", "B", "Ti", "Ti", "Ti", "Ti", "Ti", "Ti", "Ti", "Ti", "Ti", "Ti", "Ti", "Ti", "B", "B", "B", "B", "B", "B", "B", "B", "B", "B", "B", "B", "B", "B", "B", "B", "B", "B", "B", "B", "B", "B", "B", "B", "Ti", "Ti", "Ti", "Ti", "Ti", "Ti", "Ti", "Ti", "Ti", "Ti", "Ti", "Ti", "B", "B", "B", "B", "B", "B", "B", "B", "B", "B", "B", "B", "B", "B", "B", "B", "B", "B", "B", "B", "B", "B", "B", "B", "Sr", "Sr", "Sr", "Sr", "Sr", "Sr", "Sr", "Sr", "Sr", "Sr", "Sr", "Sr", "Sr", "Sr", "Sr", "Sr", "Sr", "Sr", "Sr", "Sr", "Sr", "Sr", "Sr", "Sr"], "positions_angstrom": [[-9.067, 0.0, 5.5], [-10.579, 2.618, 5.5], [-12.09, 5.235, 5.5], [-6.045, 0.0, 5.5], [-7.556, 2.618, 5.5], [-9.067, 5.235, 5.5], [-3.022, 0.0, 5.5], [-4.534, 2.618, 5.5], [-6.045, 5.235, 5.5], [-12.09, 0.0, 5.5], [-1.511, 2.618, 5.5], [-3.022, 5.235, 5.5], [-9.068, 1.745, 7.03], [-10.579, 4.363, 7.03], [-12.09, 6.98, 7.03], [-6.045, 1.745, 7.03], [-7.556, 4.363, 7.03], [-9.068, 6.98, 7.03], [-3.022, 1.745, 7.03], [-4.534, 4.363, 7.03], [-6.045, 6.98, 7.03], [-12.09, 1.745, 7.03], [-1.511, 4.363, 7.03], [-3.022, 6.98, 7.03], [-7.556, 0.873, 7.03], [-9.068, 3.49, 7.03], [-10.579, 6.108, 7.03], [-4.534, 0.873, 7.03], [-6.045, 3.49, 7.03], [-7.556, 6.108, 7.03], [-1.511, 0.873, 7.03], [-3.022, 3.49, 7.03], [-4.534, 6.108, 7.03], [-10.579, 0.873, 7.03], [-12.09, 3.49, 7.03], [-1.511, 6.108, 7.03], [-9.068, 0.0, 8.648], [-10.579, 2.618, 8.648], [-12.09, 5.235, 8.648], [-6.045, 0.0, 8.648], [-7.556, 2.618, 8.648], [-9.068, 5.235, 8.648], [-3.022, 0.0, 8.648], [-4.534, 2.618, 8.648], [-6.045, 5.235, 8.648], [0.0, 0.0, 8.648], [-1.511, 2.618, 8.648], [-3.022, 5.235, 8.648], [-9.07, 1.743, 10.262], [-10.578, 4.358, 10.261], [-12.091, 6.981, 10.266], [-6.044, 1.744, 10.245], [-7.554, 4.361, 10.256], [-9.07, 6.979, 10.249], [-3.019, 1.746, 10.263], [-4.533, 4.363, 10.258], [-6.042, 6.978, 10.254], [-12.088, 1.744, 10.272], [-1.51, 4.36, 10.258], [-3.018, 6.982, 10.258], [-7.558, 0.871, 10.258], [-9.07, 3.487, 10.253], [-10.579, 6.108, 10.254], [-4.531, 0.874, 10.247], [-6.044, 3.49, 10.256], [-7.554, 6.106, 10.252], [-1.507, 0.874, 10.264], [-3.019, 3.49, 10.256], [-4.533, 6.108, 10.258], [-10.58, 0.872, 10.27], [-12.088, 3.488, 10.266], [-1.511, 6.11, 10.263], [-9.076, 0.0, 11.914], [-10.58, 2.601, 11.933], [-12.09, 5.232, 11.89], [-6.042, -0.006, 11.871], [-7.559, 2.615, 11.886], [-9.06, 5.229, 11.884], [-3.012, 0.002, 11.89], [-4.534, 2.621, 11.89], [-6.042, 5.231, 11.908], [0.005, 0.013, 11.936], [-1.502, 2.614, 11.924], [-3.028, 5.232, 11.896], [-9.041, 1.732, 13.483], [-10.57, 4.376, 13.417], [-12.086, 6.96, 13.5], [-6.052, 1.74, 13.335], [-7.558, 4.358, 13.463], [-9.047, 6.976, 13.371], [-3.038, 1.744, 13.494], [-4.532, 4.356, 13.486], [-6.046, 6.997, 13.436], [-12.091, 1.755, 13.6], [-1.515, 4.378, 13.396], [-3.037, 6.975, 13.387], [-7.534, 0.869, 13.462], [-9.047, 3.493, 13.374], [-10.568, 6.089, 13.385], [-4.529, 0.865, 13.349], [-6.046, 3.477, 13.477], [-7.56, 6.113, 13.44], [-1.528, 0.882, 13.496], [-3.038, 3.488, 13.42], [-4.53, 6.113, 13.448], [-10.564, 0.861, 13.597], [-12.081, 3.509, 13.497], [-1.513, 6.093, 13.418], [-6.715, 9.451, 15.794], [-11.592, 10.858, 15.737], [-15.34, 11.044, 15.768], [-7.581, 13.226, 15.668], [-10.212, 7.315, 15.723], [-14.006, 7.492, 15.725], [-4.806, 7.678, 19.378], [-9.14, 9.009, 19.481], [-13.383, 10.126, 19.549], [-5.618, 11.576, 19.515], [-9.907, 12.912, 19.454], [-12.623, 6.195, 19.484], [-2.867, 5.956, 22.959], [-7.149, 7.264, 22.959], [-11.431, 8.573, 22.959], [-3.622, 9.882, 22.959], [-7.904, 11.191, 22.959], [-12.186, 12.5, 22.959], [-6.225, 9.446, 26.461], [-10.507, 10.755, 26.461], [-14.789, 12.063, 26.461], [-6.981, 13.372, 26.461], [-9.751, 6.828, 26.461], [-14.033, 8.137, 26.461]]}, "structure_relaxed_by_DFT": {"cell_angstrom": [[-1.511, 7.853, 0.0], [-12.09, 0.0, 0.0], [0.0, 0.0, 31.961]], "elements": ["Ti", "Ti", "Ti", "Ti", "Ti", "Ti", "Ti", "Ti", "Ti", "Ti", "Ti", "Ti", "B", "B", "B", "B", "B", "B", "B", "B", "B", "B", "B", "B", "B", "B", "B", "B", "B", "B", "B", "B", "B", "B", "B", "B", "Ti", "Ti", "Ti", "Ti", "Ti", "Ti", "Ti", "Ti", "Ti", "Ti", "Ti", "Ti", "B", "B", "B", "B", "B", "B", "B", "B", "B", "B", "B", "B", "B", "B", "B", "B", "B", "B", "B", "B", "B", "B", "B", "B", "Ti", "Ti", "Ti", "Ti", "Ti", "Ti", "Ti", "Ti", "Ti", "Ti", "Ti", "Ti", "B", "B", "B", "B", "B", "B", "B", "B", "B", "B", "B", "B", "B", "B", "B", "B", "B", "B", "B", "B", "B", "B", "B", "B", "Sr", "Sr", "Sr", "Sr", "Sr", "Sr", "Sr", "Sr", "Sr", "Sr", "Sr", "Sr", "Sr", "Sr", "Sr", "Sr", "Sr", "Sr", "Sr", "Sr", "Sr", "Sr", "Sr", "Sr"], "positions_angstrom": [[-9.067, 0.0, 5.5], [-10.579, 2.618, 5.5], [-12.09, 5.235, 5.5], [-6.045, 0.0, 5.5], [-7.556, 2.618, 5.5], [-9.067, 5.235, 5.5], [-3.022, 0.0, 5.5], [-4.534, 2.618, 5.5], [-6.045, 5.235, 5.5], [-12.09, 0.0, 5.5], [-1.511, 2.618, 5.5], [-3.022, 5.235, 5.5], [-9.068, 1.745, 7.03], [-10.579, 4.363, 7.03], [-12.09, 6.98, 7.03], [-6.045, 1.745, 7.03], [-7.556, 4.363, 7.03], [-9.068, 6.98, 7.03], [-3.022, 1.745, 7.03], [-4.534, 4.363, 7.03], [-6.045, 6.98, 7.03], [-12.09, 1.745, 7.03], [-1.511, 4.363, 7.03], [-3.022, 6.98, 7.03], [-7.556, 0.873, 7.03], [-9.068, 3.49, 7.03], [-10.579, 6.108, 7.03], [-4.534, 0.873, 7.03], [-6.045, 3.49, 7.03], [-7.556, 6.108, 7.03], [-1.511, 0.873, 7.03], [-3.022, 3.49, 7.03], [-4.534, 6.108, 7.03], [-10.579, 0.873, 7.03], [-12.09, 3.49, 7.03], [-1.511, 6.108, 7.03], [-9.068, 0.0, 8.648], [-10.579, 2.618, 8.648], [-12.09, 5.235, 8.648], [-6.045, 0.0, 8.648], [-7.556, 2.618, 8.648], [-9.068, 5.235, 8.648], [-3.022, 0.0, 8.648], [-4.534, 2.618, 8.648], [-6.045, 5.235, 8.648], [0.0, 0.0, 8.648], [-1.511, 2.618, 8.648], [-3.022, 5.235, 8.648], [-9.073, 1.744, 10.265], [-10.58, 4.36, 10.265], [-12.092, 6.984, 10.266], [-6.046, 1.747, 10.253], [-7.557, 4.363, 10.26], [-9.07, 6.981, 10.258], [-3.02, 1.747, 10.262], [-4.535, 4.364, 10.261], [-6.043, 6.979, 10.26], [-12.089, 1.745, 10.271], [-1.511, 4.362, 10.261], [-3.021, 6.983, 10.262], [-7.56, 0.872, 10.262], [-9.07, 3.488, 10.26], [-10.581, 6.109, 10.26], [-4.532, 0.873, 10.253], [-6.047, 3.492, 10.258], [-7.556, 6.107, 10.26], [-1.508, 0.874, 10.266], [-3.021, 3.49, 10.259], [-4.533, 6.107, 10.261], [-10.581, 0.873, 10.27], [-12.09, 3.487, 10.266], [-1.511, 6.11, 10.266], [-9.075, 0.004, 11.89], [-10.581, 2.609, 11.906], [-12.092, 5.236, 11.869], [-6.046, -0.002, 11.863], [-7.564, 2.619, 11.869], [-9.064, 5.234, 11.872], [-3.017, 0.0, 11.869], [-4.535, 2.622, 11.868], [-6.046, 5.236, 11.886], [0.001, 0.01, 11.907], [-1.506, 2.616, 11.894], [-3.028, 5.238, 11.877], [-9.052, 1.736, 13.464], [-10.578, 4.375, 13.419], [-12.093, 6.968, 13.484], [-6.054, 1.748, 13.321], [-7.559, 4.361, 13.468], [-9.056, 6.982, 13.387], [-3.037, 1.748, 13.472], [-4.536, 4.358, 13.476], [-6.048, 6.997, 13.458], [-12.096, 1.755, 13.553], [-1.513, 4.375, 13.382], [-3.037, 6.977, 13.376], [-7.544, 0.873, 13.47], [-9.056, 3.496, 13.367], [-10.577, 6.098, 13.381], [-4.53, 0.87, 13.331], [-6.048, 3.479, 13.462], [-7.56, 6.114, 13.469], [-1.529, 0.884, 13.466], [-3.037, 3.49, 13.405], [-4.536, 6.115, 13.455], [-10.574, 0.866, 13.555], [-12.085, 3.505, 13.477], [-1.513, 6.097, 13.424], [-6.751, 9.329, 15.79], [-11.54, 10.875, 15.788], [-15.355, 11.106, 15.793], [-7.543, 13.158, 15.736], [-10.273, 7.253, 15.776], [-14.092, 7.498, 15.768], [-4.798, 7.668, 19.423], [-9.102, 8.985, 19.488], [-13.354, 10.109, 19.542], [-5.567, 11.579, 19.497], [-9.851, 12.9, 19.462], [-12.556, 6.189, 19.47], [-2.858, 5.97, 22.969], [-7.14, 7.278, 22.969], [-11.422, 8.587, 22.969], [-3.614, 9.896, 22.969], [-7.896, 11.205, 22.969], [-12.178, 12.514, 22.969], [-6.216, 9.46, 26.471], [-10.498, 10.768, 26.471], [-14.78, 12.077, 26.471], [-6.972, 13.386, 26.471], [-9.743, 6.842, 26.471], [-14.025, 8.151, 26.471]]}, "work_of_adhesion_is_capped": "The calculated work to part is larger than the metal's own work of cohesion, so the work of adhesion is the latter. The work to part is the interface's, and a margin of under about 0.1 J/m² doesn't settle which would break first.", "notes_on_the_results": {"warnings": ["The first layer's atoms have moved sideways against one another by 0.5 Å in rms, so that layer has turned or rearranged under the rest of the film, and the results are for that structure. In PET-MAD this placing takes 2.52 J/m² to part, against a median of 2.51 for all 16."]}, "run_times": ["search of a film's placings with PET-MAD (132 atoms): 114 s on 16 vCPUs (AMD EPYC).", "r²SCAN+rVV10 relaxation of a slab, 5 runs (24 to 132 atoms): 16 to 314 s each on 16 vCPUs (AMD EPYC)."]}